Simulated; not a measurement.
{"formula": "Sb4Te2S", "space_group": "R-3m", "property": "relaxed structure and formation energy", "method": {"name": "r²SCAN+rVV10", "program": "dft", "known_error": "On layered crystals in our tests, it missed measured formation enthalpies by 0.08 eV per atom and volumes by 1.9% on average. Its competing phases and elements may have used any of our builds. Put on one zero, their energies agreed within 0.13 meV per atom in nine of ten, but about one magnetic run in fifty ended in another state."}, "notes": ["The values with spin–orbit coupling rest on a further run, with no atom moved. All the others leave it out.", "The hull is built from a list of measured and predicted phases of these elements, in the same method. Most of those were relaxed by a learned potential and then loosely by DFT, which in a few left the potential's cell as it was.", "A label such as Sb1 counts that element's sites, in the structure's order.", "The formation energy is relative to rhombohedral Sb, trigonal Te and orthorhombic S₈.", "Our list of phases has no other structure of this formula, so none was compared.", "Its two gaps alone don't show whether spin–orbit coupling has inverted the bands."], "caution": "Some of these results are doubtful; see the notes after them.", "structure": {"cell": {"a": 4.193, "c": 41.945}, "sites": [["Sb", "6c", 0, 0, 0.1479], ["Sb", "6c", 0, 0, 0.2944], ["Te", "6c", 0, 0, 0.4135], ["S", "3a", 0, 0, 0]], "relaxed_in": "r²SCAN+rVV10", "before_relaxation": {"source": "a calculated one, made by putting other elements into a structure from the Materials Project or the Crystallography Open Database and relaxing it with the learned potential PET-OMat", "space_group": "R-3m", "cell": {"a": 4.298, "c": 41.567}, "sites": [["Sb", "6c", 0, 0, 0.1482], ["Sb", "6c", 0, 0, 0.2945], ["Te", "6c", 0, 0, 0.4128], ["S", "3a", 0, 0, 0]]}}, "values": {"formation_energy_eV_per_atom": -0.123, "energy_above_hull_meV_per_atom": 15, "cohesive_energy_eV_per_atom": 2.88, "band_gap_eV": 0.0, "states_at_fermi_level_per_eV_per_atom": 0.009, "unenhanced_sommerfeld_coefficient_mJ_per_K2_per_mol_of_atoms": 0.02, "density_g_per_cm3": 6.04, "volume_Å3_per_atom": 30.41, "magnetic_order": "none", "formation_energy_with_spin_orbit_eV_per_atom": -0.117, "band_gap_with_spin_orbit_eV": 0.06, "dimensions_of_bonding": 2, "is_polar": false, "nearest_neighbours_Å": {"Sb–Sb": 2.89, "Sb–S": 2.92, "Sb–Te": 2.98}, "neighbours": {"Sb1": "3 Sb at 2.89 Å [trigonal pyramid]", "Sb2": "3 S at 2.92 Å and 3 Te at 2.98 Å", "Te": "3 Sb at 2.98 Å", "S": "6 Sb at 2.92 Å"}, "lowest_mixture_of_other_formulas": [{"formula": "Sb8Te9", "space_group": "R-3m", "share_of_atoms": 0.54, "formation_energy_eV_per_atom": -0.115}, {"formula": "Sb2S3", "space_group": "Pnma", "share_of_atoms": 0.238, "formation_energy_eV_per_atom": -0.319, "structure_is_from": "the Materials Project"}, {"formula": "Sb", "share_of_atoms": 0.222}], "energy_above_that_mixture_meV_per_atom": 15}, "notes_on_the_results": {"notes": ["DFT reaches this structure both by itself and after a learned potential has taken the relaxation's first steps. No distortion of lower symmetry was looked for, except any that an order of spins or orbitals brings, so the crystal may be unstable against one.", "The states at the Fermi level are averaged over about 0.1 eV. The mesh of k-points doesn't resolve so few, so they and the Sommerfeld coefficient are only rough.", "Through its 3 Te and 3 S, Sb2 shares edges with 9 Sb, and corners with 3 Sb (Sb–S–Sb 180°).", "The strongest bonds, judged by their lengths, form layers, and the shortest contact between those is Sb–Te at 3.73 Å.", "No moments survive from a start with parallel spins.", "Any gap is under 0.05 eV, as the valence and conduction bands touch or nearly do. They are at most 0.02 eV apart.", "Its bands, in r²SCAN+rVV10, touch or overlap only slightly, and that functional can close a real gap."]}, "run_times": {"relaxation_and_ground_state": ["The learned potential PET-MAD, first guess at the structure, which DFT may not use (7 atoms): 10 s on 4 vCPUs (Intel Xeon).", "r²SCAN+rVV10 single point, 2 runs (7 atoms, 49 k-points, spin-polarised): 8 s each on 4 vCPUs (AMD EPYC).", "r²SCAN+rVV10 relaxation, 4 runs (7 atoms): from 9 s (49 k-points, 6 steps) to 19 s (98 k-points, 7 steps) on 4 vCPUs (AMD EPYC), summing to 61 s.", "r²SCAN+rVV10 relaxation (7 atoms, 196 k-points, 7 steps): 9 s on 16 vCPUs (AMD EPYC).", "r²SCAN+rVV10 single point with band energies, 2 runs (7 atoms, 121 k-points): 5 s (bands at 89 k-points) and 13 s (bands at 341 k-points) on 16 vCPUs (AMD EPYC).", "r²SCAN+rVV10 single point with band energies, 3 runs (7 atoms, 121 k-points): from 8 s (bands at 33 k-points) to 12 s (bands at 70 k-points) on 4 vCPUs (AMD EPYC), summing to 28 s.", "r²SCAN+rVV10 single point with density of states (7 atoms, 98 k-points, 784-point k-mesh for the density of states): 10 s on 4 vCPUs (AMD EPYC).", "r²SCAN+rVV10+SOC single point with density of states (7 atoms, 98 k-points, 784-point k-mesh for the density of states): 13 s on 16 vCPUs (AMD EPYC).", "r²SCAN+rVV10+SOC single point with band energies, 2 runs (7 atoms, 98 k-points): 8 s (bands at 11 k-points) and 16 s (with a search for the band edges over many further k-points) on 16 vCPUs (AMD EPYC).", "Together these used 25 vCPU-minutes."]}}